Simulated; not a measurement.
{"material": "amorphous SiO₂/largely crystalline HfO₂ with an oxide layer of 50% Gd and 50% Ta", "family": "dipole layers between amorphous silica and largely crystalline hafnia", "design": {"dopant": "Gd", "codopant": "Ta", "share": 50}, "added_cations_1e14_per_cm2": {"Gd": 3.63, "Ta": 3.63}, "method": "Learned potentials made this structure. NEP89 quenched the two films, and PET-MAD relaxed them, and then, with every mass set to 25 u, melted the middle of the stack at 5000 K, held it at 3200 K for 4.5 ps, cooled it to 1400 K in 9 ps and then to 100 K, and relaxed it. r²SCAN in VASP at 420 eV (PAW, Γ point, dipole correction) then relaxed it for up to 12 steps, towards 0.12 eV/Å. Atoms tagged 0 stayed where the potentials put them, and those tagged 2 moved as one body. A threshold shift is the vacuum step of a blank, which is the same stack with a layer of HfO₂, less this stack's. The learned potential is poor for open 4f shells, so it melted Y in place of Gd, and only the DFT relaxation tells the two apart. There Gd is trivalent, with its 4f electrons held in the core, so their levels are left out of the gap. Our DFT code has no PAW file of Eu, Gd or Yb with 4f in the core, so VASP calculated these cells. The undoped ones are our DFT code's.", "check_against_measurements": "This method missed its check: for six elements, differences between mean shifts were 0.32 V off, where 0.25 was allowed and predicting no change gives 0.44. That supports a large change's direction, and not its size. The other quantities are unchecked. Measured with Gd alone, in other stacks: about −0.35 V from a cap of unknown dose, though +0.11 V without the gate's silicon overlayer (Caraveo-Frescas et al., Applied Physics Letters, 2012).", "limits": "There is no silicon channel, gate metal or fixed charge, and the layer was put at the interface by hand. The potentials have no explicit long-range electrostatics. PET-MAD's energies favour large dipoles more than r²SCAN's do, so it probably exaggerates differences between layers. The slab's free faces can set its gap. The melt's height is fixed by an assumed volume for each oxide, which the added thickness mostly repeats.", "note": "This is one small glass. Its step scatters from glass to glass by 0.6 to 1.2 V, depending on the layer, so only the mean of many is a prediction. A state's shares are of its weight inside VASP's PAW spheres, and another division would give other shares.", "zero_of_the_shifts": "The blank only adds HfO₂ to HfO₂, which should shift nothing, yet its vacuum step lies 0.26 ± 0.05 V from that of the stack with no layer, for an unknown cause. So the zero of these shifts is unsure by about that much, and those from the blank were mostly more negative than the measured ones. This layer's mean shift is negative from the blank and positive from the stack with no layer, so the calculation doesn't show which way it moves a threshold.", "threshold_shift_of_all_cells_V": {"mean": -0.164, "standard_error": 0.07, "cells": 128, "mean_from_the_stack_with_no_layer": 0.1}, "r2SCAN": {"vacuum_step_hafnia_less_silica_eV": -0.678, "slab_gap_eV": 3.795, "highest_filled_state_shares": {"Si": 0.0, "O": 0.92, "Hf": 0.08, "Gd": 0.0, "Ta": 0.0}, "lowest_empty_state_shares": {"Si": 0.01, "O": 0.16, "Hf": 0.07, "Gd": 0.02, "Ta": 0.74}, "threshold_shift_V": -1.234, "largest_force_left_eV_per_angstrom": 0.073, "dopants": {"Gd": {"effective_coordination_number": 5.19, "oxygen_bond_angstrom": 2.298, "share_of_its_oxygens_on_Si": 0.45, "share_of_its_oxygens_on_Hf": 0.4}, "Ta": {"effective_coordination_number": 5.08, "oxygen_bond_angstrom": 1.945, "share_of_its_oxygens_on_Si": 0.55, "share_of_its_oxygens_on_Hf": 0.3}}, "Si_O_Si_bridges": 40, "oxygens_on_one_Si": 16, "O_O_bonds": 0}, "structure_from_the_learned_potentials": {"cell_angstrom": [10.5, 10.5, 30.0], "elements": "Si Si O O O O Si Si O Si Si Si O O Si O O O O O Si Si Si O Si Si O O Si Si O Si O O O O O Si Si O O O O O O O O O O O Si O Si O O O Si O O O Si O O O O O O O O Si Si O O O O O O O O Hf Hf O Hf Hf O O Hf O O Hf Hf O O O Hf O O O O O O O Hf O O Hf Hf Hf Hf O O Hf Hf O O O Hf Hf O O O O O O Hf O O Hf Hf O O O O Hf O O Hf O O O Hf O Hf O O Gd O Ta Gd Gd O O O O O O O O Gd O Ta Ta O O O O O Ta", "tags": "010100010111011111010101011000001110111100011011101101011010000110011010122222112222222112211212121211111112222112212221112122121212211111221111111111111111111111111111", "positions_angstrom": [[0.085, 1.847, 6.446], [0.985, 8.006, 9.478], [5.733, 1.923, 9.108], [9.496, 3.882, 12.569], [9.48, 2.924, 5.815], [9.494, 8.159, 6.386], [8.336, 3.964, 6.442], [6.906, 5.621, 14.508], [6.788, 7.422, 6.156], [3.447, 3.128, 11.474], [6.932, 1.567, 10.123], [0.819, 7.194, 12.465], [6.843, 3.628, 5.867], [3.682, 3.514, 9.937], [4.513, 8.234, 11.32], [0.174, 4.569, 15.076], [5.967, 8.424, 11.998], [6.654, 0.075, 10.646], [8.656, 5.58, 6.337], [5.692, 6.678, 14.505], [0.212, 9.227, 6.737], [9.488, 4.772, 11.188], [4.4, 2.756, 8.713], [6.707, 2.086, 13.671], [8.275, 7.118, 6.818], [8.701, 7.157, 9.89], [1.182, 8.127, 11.139], [4.267, 8.167, 5.374], [3.259, 9.254, 6.125], [3.869, 7.798, 8.493], [1.657, 8.867, 6.013], [5.261, 3.991, 6.128], [3.613, 0.635, 13.772], [8.315, 5.77, 10.689], [6.003, 5.963, 19.886], [4.216, 2.88, 5.503], [2.41, 4.099, 12.214], [2.895, 0.279, 12.343], [5.193, 3.998, 16.218], [3.134, 1.566, 11.411], [1.594, 2.156, 5.897], [10.28, 0.24, 6.25], [2.362, 7.375, 8.921], [4.815, 8.119, 9.737], [1.308, 0.133, 12.62], [8.092, 7.309, 8.438], [8.422, 1.536, 9.5], [10.313, 9.605, 17.322], [7.01, 2.804, 11.194], [3.715, 9.208, 7.695], [6.4, 3.233, 12.624], [8.323, 8.441, 10.799], [5.203, 6.975, 6.054], [4.784, 3.49, 12.365], [8.313, 3.641, 8.022], [1.757, 6.21, 13.479], [7.211, 9.363, 11.579], [0.012, 2.103, 8.047], [10.261, 6.955, 9.484], [4.516, 6.73, 7.493], [3.172, 1.799, 6.174], [5.078, 5.465, 5.428], [3.427, 1.845, 7.785], [0.183, 5.76, 11.789], [9.94, 3.737, 10.042], [3.462, 0.288, 5.617], [4.916, 3.97, 7.74], [1.164, 2.469, 13.757], [3.589, 9.537, 11.647], [9.313, 2.744, 8.916], [0.584, 0.949, 13.835], [0.502, 9.185, 8.355], [9.824, 6.297, 17.18], [4.354, 4.273, 22.813], [1.877, 2.517, 24.57], [4.686, 6.022, 24.624], [9.936, 2.515, 24.625], [1.877, 6.02, 24.571], [4.71, 0.912, 18.673], [9.535, 6.287, 19.153], [3.243, 9.519, 23.098], [7.126, 9.521, 24.569], [5.831, 7.768, 24.199], [0.58, 4.265, 24.2], [4.354, 0.77, 22.814], [1.826, 7.77, 22.612], [0.579, 7.766, 24.199], [5.331, 3.52, 20.681], [8.874, 4.295, 18.766], [0.582, 0.766, 24.2], [8.494, 9.518, 23.097], [0.91, 0.111, 15.188], [2.148, 0.202, 18.536], [9.606, 0.767, 22.812], [4.571, 2.882, 19.072], [7.076, 7.766, 22.612], [8.282, 0.723, 18.609], [1.877, 9.518, 24.57], [6.807, 4.742, 13.12], [7.128, 6.021, 24.572], [8.303, 6.004, 20.909], [2.655, 9.535, 20.912], [7.114, 4.209, 20.402], [3.071, 4.375, 18.921], [8.381, 2.702, 20.979], [1.821, 7.66, 20.491], [1.932, 4.259, 20.523], [3.243, 6.022, 23.098], [5.829, 0.768, 24.2], [4.685, 9.518, 24.624], [7.124, 2.518, 24.569], [4.279, 9.353, 18.515], [9.171, 9.498, 19.171], [9.937, 6.016, 24.622], [1.826, 4.269, 22.614], [2.559, 1.673, 16.387], [8.493, 2.516, 23.098], [8.494, 6.017, 23.097], [4.683, 2.522, 24.626], [8.199, 9.314, 20.932], [3.068, 2.388, 20.798], [0.689, 5.765, 20.175], [9.604, 4.264, 22.814], [10.354, 0.456, 20.015], [3.243, 2.521, 23.097], [7.076, 0.768, 22.613], [7.989, 1.792, 16.083], [5.828, 4.27, 24.201], [9.393, 2.274, 19.341], [7.074, 4.27, 22.614], [8.091, 7.749, 18.828], [1.826, 0.771, 22.613], [9.604, 7.768, 22.81], [6.901, 7.75, 20.527], [8.309, 6.231, 14.965], [3.151, 6.073, 20.93], [6.65, 1.107, 17.529], [4.09, 4.345, 15.152], [4.355, 7.77, 22.811], [9.936, 9.516, 24.624], [1.761, 0.825, 20.47], [0.678, 2.779, 20.1], [4.297, 6.174, 18.875], [2.868, 7.731, 18.823], [8.075, 9.386, 15.456], [5.97, 8.525, 15.903], [0.058, 8.101, 19.69], [7.787, 0.64, 14.531], [9.017, 4.36, 16.45], [9.722, 7.969, 15.56], [5.928, 0.252, 15.383], [4.935, 7.444, 17.479], [6.218, 9.648, 17.766], [6.684, 2.805, 18.705], [10.412, 7.964, 13.516], [3.811, 9.689, 16.35], [10.426, 2.129, 17.438], [3.831, 6.92, 11.83], [3.908, 5.566, 13.39], [5.07, 4.608, 17.698], [0.966, 0.639, 17.07], [4.021, 0.858, 15.576], [9.496, 1.106, 13.823], [7.679, 10.029, 12.934], [5.174, 8.531, 20.073], [5.133, 2.364, 16.476], [6.72, 4.452, 15.708], [0.717, 4.291, 13.382]]}, "structure_after_r2SCAN": {"cell_angstrom": [10.5, 10.5, 30.0], "elements": "Si Si O O O O Si Si O Si Si Si O O Si O O O O O Si Si Si O Si Si O O Si Si O Si O O O O O Si Si O O O O O O O O O O O Si O Si O O O Si O O O Si O O O O O O O O Si Si O O O O O O O O Hf Hf O Hf Hf O O Hf O O Hf Hf O O O Hf O O O O O O O Hf O O Hf Hf Hf Hf O O Hf Hf O O O Hf Hf O O O O O O Hf O O Hf Hf O O O O Hf O O Hf O O O Hf O Hf O O Gd O Ta Gd Gd O O O O O O O O Gd O Ta Ta O O O O O Ta", "tags": "010100010111011111010101011000001110111100011011101101011010000110011010122222112222222112211212121211111112222112212221112122121212211111221111111111111111111111111111", "positions_angstrom": [[0.085, 1.847, 6.446], [0.987, 7.994, 9.481], [5.733, 1.923, 9.108], [9.521, 3.84, 12.589], [9.48, 2.924, 5.815], [9.494, 8.159, 6.386], [8.336, 3.964, 6.442], [6.982, 5.49, 14.605], [6.788, 7.422, 6.156], [3.502, 2.999, 11.528], [6.933, 1.529, 10.12], [0.879, 7.125, 12.477], [6.843, 3.628, 5.867], [3.694, 3.428, 9.989], [4.595, 8.116, 11.352], [0.201, 4.553, 15.094], [6.075, 8.312, 11.962], [6.687, 0.034, 10.659], [8.656, 5.58, 6.337], [5.748, 6.53, 14.599], [0.212, 9.227, 6.737], [9.509, 4.747, 11.215], [4.4, 2.756, 8.713], [6.787, 1.978, 13.753], [8.275, 7.118, 6.818], [8.725, 7.14, 9.886], [1.203, 8.078, 11.146], [4.267, 8.167, 5.374], [3.259, 9.254, 6.125], [3.869, 7.798, 8.493], [1.657, 8.867, 6.013], [5.261, 3.991, 6.128], [3.727, 0.533, 13.9], [8.349, 5.765, 10.716], [6.197, 5.801, 20.025], [4.216, 2.88, 5.503], [2.443, 3.959, 12.254], [3.009, 0.163, 12.475], [5.313, 3.854, 16.346], [3.244, 1.423, 11.492], [1.594, 2.156, 5.897], [10.28, 0.24, 6.25], [2.362, 7.375, 8.921], [4.799, 8.118, 9.746], [1.424, 0.036, 12.762], [8.092, 7.309, 8.438], [8.413, 1.528, 9.471], [10.474, 9.466, 17.474], [7.031, 2.718, 11.244], [3.715, 9.208, 7.695], [6.455, 3.111, 12.7], [8.407, 8.447, 10.784], [5.203, 6.975, 6.054], [4.834, 3.359, 12.431], [8.313, 3.641, 8.022], [1.836, 6.126, 13.466], [7.273, 9.322, 11.585], [0.012, 2.103, 8.047], [10.281, 6.923, 9.46], [4.516, 6.73, 7.493], [3.172, 1.799, 6.174], [5.078, 5.465, 5.428], [3.427, 1.845, 7.785], [0.232, 5.703, 11.8], [9.936, 3.716, 10.054], [3.462, 0.288, 5.617], [4.916, 3.97, 7.74], [1.196, 2.402, 13.86], [3.675, 9.382, 11.817], [9.313, 2.744, 8.916], [0.681, 0.859, 13.959], [0.502, 9.185, 8.355], [9.93, 6.117, 17.332], [4.532, 4.102, 22.958], [2.056, 2.347, 24.716], [4.865, 5.852, 24.77], [10.115, 2.344, 24.77], [2.056, 5.849, 24.716], [4.899, 0.758, 18.797], [9.711, 6.128, 19.307], [3.422, 9.349, 23.243], [7.305, 9.35, 24.714], [6.01, 7.598, 24.344], [0.758, 4.094, 24.345], [4.532, 0.6, 22.959], [2.005, 7.599, 22.757], [0.758, 7.595, 24.344], [5.517, 3.363, 20.823], [9.041, 4.128, 18.959], [0.761, 0.595, 24.345], [8.673, 9.348, 23.242], [1.016, 0.045, 15.326], [2.315, 0.074, 18.698], [9.785, 0.596, 22.958], [4.753, 2.725, 19.225], [7.255, 7.595, 22.757], [8.458, 0.575, 18.769], [2.056, 9.347, 24.716], [6.86, 4.616, 13.213], [7.306, 5.85, 24.717], [8.492, 5.844, 21.06], [2.826, 9.37, 21.064], [7.298, 4.047, 20.562], [3.264, 4.214, 19.094], [8.546, 2.532, 21.13], [1.997, 7.497, 20.638], [2.116, 4.097, 20.68], [3.421, 5.851, 23.243], [6.008, 0.598, 24.345], [4.864, 9.348, 24.769], [7.303, 2.347, 24.714], [4.485, 9.197, 18.667], [9.35, 9.342, 19.34], [10.116, 5.846, 24.767], [2.005, 4.098, 22.76], [2.708, 1.542, 16.544], [8.672, 2.345, 23.244], [8.672, 5.846, 23.242], [4.862, 2.351, 24.771], [8.391, 9.141, 21.089], [3.249, 2.224, 20.946], [0.892, 5.597, 20.267], [9.782, 4.094, 22.959], [10.536, 0.295, 20.167], [3.422, 2.35, 23.242], [7.255, 0.597, 22.758], [8.114, 1.648, 16.187], [6.007, 4.099, 24.346], [9.589, 2.106, 19.532], [7.252, 4.1, 22.76], [8.27, 7.603, 18.998], [2.005, 0.6, 22.758], [9.783, 7.597, 22.955], [7.096, 7.575, 20.689], [8.357, 6.162, 15.064], [3.322, 5.91, 21.085], [6.843, 0.968, 17.682], [4.207, 4.201, 15.28], [4.534, 7.6, 22.956], [10.115, 9.346, 24.769], [1.942, 0.665, 20.635], [0.858, 2.612, 20.298], [4.488, 6.022, 19.038], [3.066, 7.583, 18.998], [8.234, 9.27, 15.51], [6.12, 8.36, 16.01], [0.238, 7.934, 19.83], [7.878, 0.509, 14.604], [9.133, 4.16, 16.605], [9.871, 7.806, 15.66], [6.06, 0.101, 15.471], [5.108, 7.301, 17.646], [6.396, 9.511, 17.884], [6.845, 2.671, 18.821], [10.497, 7.878, 13.561], [3.956, 9.551, 16.499], [10.57, 2.005, 17.602], [3.977, 6.754, 11.824], [3.996, 5.428, 13.464], [5.221, 4.47, 17.829], [1.118, 0.511, 17.232], [4.171, 0.726, 15.715], [9.59, 0.965, 13.89], [7.724, 9.95, 12.966], [5.387, 8.371, 20.205], [5.294, 2.22, 16.613], [6.831, 4.321, 15.808], [0.754, 4.218, 13.405]]}, "run_times": ["melt and quench of 2 cells with the learned potential PET-MAD, 64 runs (168 atoms): 2,312 to 5,656 s each on 4 vCPUs (AMD EPYC, Intel Xeon).", "r²SCAN relaxation in VASP, 128 runs (168 atoms): 1,260 to 5,704 s each on 16 vCPUs (AMD EPYC, Intel Xeon).", "HSE06 single point in VASP, 4 runs (168 atoms): 2,047 to 4,325 s each on 16 vCPUs (AMD EPYC)."]}